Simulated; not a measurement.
{"material": "amorphous BeO on monolayer MoTe₂", "family": "amorphous insulators on monolayer channels", "design": {"channel": "MoTe2", "host": "Be", "guest": null, "share": 0.2, "nitrogen": 0}, "what": "one periodic stack of amorphous BeO and monolayer MoTe₂, with two interfaces", "formula": "Be104Mo12H8O108Te24", "method": "A stack is periodic, with one perfect trigonal prismatic sheet of 12 formula units between the two faces of a film of the insulator. The film was melted and quenched alone by the learned potential PET-MAD, with every mass set to 25 u, and four hydrogens on each face, which extra anions balance (two H₂O in an oxide). Restraints kept it within 21 Å, the anions apart, and each hydrogen on an anion near its face. That potential, with D3's dispersion, laid the sheet on the film and set the stack's height. Then r²SCAN+rVV10 relaxed its atoms for up to about eight steps at Γ, and r²SCAN at one other k-point lined up the sheet and the film's middle by the potentials at their atoms. The insulator's edges are medians over 6 cells of the glass alone, which PET-MAD quenched and r²SCAN relaxed. They are from PBE0 with 1/ε∞ of exact exchange, in one snapshot of PET-MAD's zero-point and 300 K vibrations. The sheet is cut from the 2H crystal, as r²SCAN+rVV10 relaxes that. Its edges are the free sheet's in HSE06, each moved as spin–orbit coupling moves r²SCAN's. The code is our DFT code, but for the crystal, the spin–orbit shifts and the glass's ε∞, which are VASP's.", "check_against_measurements": {"summary": "This method failed its check, against 20 barriers for holes by photoemission on MoS₂ and WS₂ of one or more layers. A change of insulator was 1.31 eV off (root mean square), where 0.5 was allowed and predicting no change gives 1.28. The values were 1.0 eV off, and the worst, one each of TiO₂ and ZnO, 2.5 eV. Three changes of channel on silica were 0.95 eV off, against 0.57. Six conduction edges by internal photoemission were from 0.4 eV too low to 1.4 eV too high. These figures are from before hydrogen was tethered to the anions in the melt. The channel's gap, which the barrier for electrons subtracts, is unchecked, as are the density, the permittivity and the bonds.", "properties": {}}, "caveats": ["The barriers rest on the dipoles of the film's faces, which the potential and the assumed amount of hydrogen set, and the standard errors leave that out. The potential feels no long-range field, and nothing keeps a film unpolarised. So a stack's barriers are for the film's middle, between faces whose own can differ by 2 eV. An insulator that is grown on a sheet may meet it quite differently, and its screening of the sheet's gap isn't included.", "A stack has a gap if r²SCAN gives it over 0.3 eV at its one k-point. The others are averaged in, and the mean is unsound if they are the majority.", "By our own rule, a cell is partly crystallised if its cations' strongest Bragg peak is over half a perfect crystal's. Glassy ones have 0.15 to 0.4 of it, and some lie between.", "The hybrid's gaps of these glasses can miss those of real films by about 2 eV either way. Silica's is 9.9 eV against a measured 8.9 (Afanas'ev and Stesmans, 2000).", "The quick quench leaves defects in some films, such as molecules of water, or silicon with under four anions."], "this_stack": {"electron_barrier_ev": 3.901, "hole_barrier_ev": 3.061, "r2scan_gap_at_one_k_point_ev": 1.509}, "mean_of_all_stacks": {"electron_barrier_ev": 3.506, "hole_barrier_ev": 3.456, "percent_with_a_gap": 100.0}, "partly_crystallised": false, "strongest_bragg_peak_of_the_cations": 0.1, "closest_pair_across_without_hydrogen": {"atoms": "Te–O", "angstrom": 3.15}, "hydrogens_on_no_anion": 0, "oxygens_with_two_or_more_hydrogens": 0, "quench_ps": 15.6, "structure_from_learned_potential": {"lattice_angstrom": [[12.271, 0.0, 0.0], [-6.135, 10.627, 0.0], [0.0, 0.0, 25.193]], "sites_fractional": [["Mo", 0.1339, 0.6456, 0.0745], ["Te", 0.8009, 0.3145, 0.0008], ["Te", 0.8027, 0.3136, 0.1435], ["Mo", 0.3023, 0.9818, 0.074], ["Te", 0.9687, 0.6465, 0.0025], ["Te", 0.9681, 0.6477, 0.1451], ["Mo", 0.1354, 0.1471, 0.0723], ["Te", 0.8028, 0.8122, 0.0008], ["Te", 0.8034, 0.8158, 0.1444], ["Mo", 0.3007, 0.4799, 0.073], ["Te", 0.9688, 0.1464, 0.0004], ["Te", 0.9643, 0.146, 0.1408], ["Mo", 0.469, 0.8145, 0.0742], ["Te", 0.1359, 0.4818, 0.0011], ["Te", 0.1326, 0.4773, 0.1442], ["Mo", 0.4689, 0.3138, 0.073], ["Te", 0.1364, 0.9812, 0.0022], ["Te", 0.1357, 0.9814, 0.1448], ["Mo", 0.6372, 0.6476, 0.0734], ["Te", 0.3021, 0.3136, 0.0012], ["Te", 0.3015, 0.3135, 0.1439], ["Mo", 0.8, 0.9783, 0.0711], ["Te", 0.469, 0.6473, 0.0034], ["Te", 0.4699, 0.647, 0.1442], ["Mo", 0.6352, 0.1475, 0.0724], ["Te", 0.3002, 0.8116, 0.0047], ["Te", 0.3016, 0.8142, 0.1458], ["Mo", 0.8024, 0.4808, 0.0733], ["Te", 0.4676, 0.1469, 0.0017], ["Te", 0.47, 0.1476, 0.1444], ["Mo", 0.9696, 0.8147, 0.0734], ["Te", 0.6357, 0.4802, 0.002], ["Te", 0.6365, 0.4811, 0.1447], ["Mo", 0.9683, 0.3146, 0.0711], ["Te", 0.6325, 0.9792, 0.0008], ["Te", 0.6372, 0.9818, 0.1438], ["O", 0.1674, 0.0284, 0.7586], ["O", 0.4626, 0.3128, 0.2675], ["O", 0.612, 0.3775, 0.4534], ["O", 0.3901, 0.3233, 0.4518], ["O", 0.4102, 0.3967, 0.6383], ["Be", 0.4558, 0.186, 0.5712], ["Be", 0.742, 0.2862, 0.7204], ["O", 0.4928, 0.7964, 0.5217], ["Be", 0.1638, 0.2778, 0.5513], ["Be", 0.7312, 0.0161, 0.5008], ["Be", 0.979, 0.7484, 0.5184], ["Be", 0.7116, 0.737, 0.628], ["Be", 0.8732, 0.4922, 0.5282], ["O", 0.1285, 0.8334, 0.4316], ["O", 0.1926, 0.5851, 0.3439], ["O", 0.9505, 0.8063, 0.364], ["Be", 0.505, 0.0991, 0.7503], ["O", 0.8899, 0.6162, 0.4914], ["O", 0.3698, 0.9595, 0.892], ["O", 0.0716, 0.3779, 0.8203], ["O", 0.2427, 0.1712, 0.3171], ["Be", 0.4006, 0.1565, 0.8371], ["O", 0.3011, 0.8054, 0.3033], ["O", 0.2435, 0.5143, 0.6372], ["O", 0.5967, 0.0095, 0.6273], ["Be", 0.0076, 0.6258, 0.6747], ["O", 0.4052, 0.2842, 0.8458], ["Be", 0.1333, 0.7328, 0.4644], ["O", 0.1258, 0.7631, 0.5243], ["O", 0.2535, 0.6504, 0.5494], ["O", 0.9312, 0.975, 0.5896], ["Be", 0.2279, 0.097, 0.5424], ["O", 0.1633, 0.4049, 0.5423], ["O", 0.8247, 0.9414, 0.76], ["O", 0.8385, 0.678, 0.2889], ["Be", 0.5291, 0.4262, 0.4883], ["O", 0.8141, 0.5054, 0.5877], ["Be", 0.7576, 0.9111, 0.7], ["O", 0.2534, 0.8872, 0.8054], ["O", 0.5149, 0.1789, 0.517], ["O", 0.1672, 0.6391, 0.8137], ["Be", 0.9314, 0.0832, 0.3876], ["Be", 0.1711, 0.6953, 0.3273], ["O", 0.2671, 0.0156, 0.4986], ["O", 0.6359, 0.1395, 0.7253], ["O", 0.167, 0.6318, 0.4468], ["O", 0.5415, 0.5648, 0.4731], ["Be", 0.076, 0.8413, 0.6179], ["Be", 0.13, 0.9493, 0.4614], ["O", 0.0255, 0.086, 0.6887], ["O", 0.6422, 0.9841, 0.4527], ["O", 0.3592, 0.9052, 0.5705], ["O", 0.7701, 0.3466, 0.5128], ["O", 0.2159, 0.9472, 0.3473], ["Be", 0.8998, 0.6521, 0.345], ["O", 0.1096, 0.8364, 0.8943], ["O", 0.8856, 0.9565, 0.4122], ["O", 0.0336, 0.1254, 0.3425], ["Be", 0.6708, 0.441, 0.3979], ["Be", 0.4416, 0.6038, 0.4253], ["Be", 0.8149, 0.2519, 0.5172], ["Be", 0.2308, 0.2113, 0.4582], ["Be", 0.4825, 0.2822, 0.4161], ["O", 0.9545, 0.6746, 0.8283], ["Be", 0.0882, 0.8201, 0.3732], ["Be", 0.8414, 0.8242, 0.3874], ["O", 0.9365, 0.7663, 0.577], ["O", 0.9799, 0.4811, 0.6608], ["Be", 0.7974, 0.9145, 0.567], ["Be", 0.0041, 0.9173, 0.5583], ["O", 0.9975, 0.6052, 0.741], ["O", 0.7405, 0.5387, 0.7557], ["O", 0.6727, 0.9518, 0.3525], ["Be", 0.8296, 0.3983, 0.6344], ["Be", 0.9072, 0.6458, 0.6088], ["Be", 0.2642, 0.2025, 0.8572], ["O", 0.8744, 0.3414, 0.7495], ["Be", 0.7043, 0.1293, 0.5957], ["Be", 0.0055, 0.8081, 0.8503], ["Be", 0.6041, 0.4922, 0.7614], ["Be", 0.907, 0.7803, 0.6929], ["Be", 0.9175, 0.0873, 0.731], ["Be", 0.2613, 0.9797, 0.759], ["O", 0.4845, 0.6821, 0.8678], ["O", 0.7819, 0.7363, 0.4419], ["O", 0.0604, 0.3919, 0.4034], ["Be", 0.8287, 0.6338, 0.4427], ["O", 0.5647, 0.433, 0.5498], ["Be", 0.2999, 0.9307, 0.3028], ["O", 0.8622, 0.1542, 0.4049], ["Be", 0.4137, 0.9624, 0.8313], ["O", 0.2542, 0.0697, 0.8571], ["Be", 0.0413, 0.4085, 0.5265], ["Be", 0.1498, 0.2338, 0.2996], ["O", 0.1503, 0.9594, 0.5784], ["Be", 0.3791, 0.3399, 0.701], ["Be", 0.5076, 0.4945, 0.595], ["O", 0.2738, 0.3808, 0.7109], ["O", 0.0419, 0.8977, 0.6685], ["O", 0.0191, 0.2929, 0.6612], ["Be", 0.9553, 0.9568, 0.6489], ["O", 0.289, 0.1688, 0.6756], ["O", 0.1462, 0.1874, 0.8339], ["Be", 0.0765, 0.2509, 0.8128], ["O", 0.4645, 0.124, 0.6238], ["Be", 0.0477, 0.6481, 0.7975], ["O", 0.7982, 0.5587, 0.3885], ["Be", 0.2689, 0.5019, 0.72], ["O", 0.961, 0.181, 0.776], ["Be", 0.5393, 0.6389, 0.8225], ["Be", 0.16, 0.1493, 0.3738], ["Be", 0.6875, 0.5109, 0.5823], ["O", 0.0789, 0.1667, 0.2471], ["Be", 0.6439, 0.6908, 0.4506], ["Be", 0.2808, 0.3994, 0.6472], ["Be", 0.1361, 0.3438, 0.374], ["Be", 0.4342, 0.5644, 0.507], ["Be", 0.3638, 0.719, 0.3022], ["O", 0.409, 0.5097, 0.3784], ["O", 0.1355, 0.4907, 0.73], ["O", 0.4785, 0.104, 0.8117], ["O", 0.7964, 0.2503, 0.6261], ["Be", 0.3783, 0.7887, 0.5613], ["Be", 0.9763, 0.471, 0.7244], ["Be", 0.9507, 0.2821, 0.4342], ["Be", 0.8745, 0.8982, 0.4696], ["O", 0.4228, 0.8414, 0.8171], ["Be", 0.2573, 0.5281, 0.5727], ["Be", 0.592, 0.805, 0.3637], ["Be", 0.8782, 0.2115, 0.6584], ["O", 0.3892, 0.6431, 0.7142], ["O", 0.3411, 0.5709, 0.4684], ["Be", 0.5357, 0.418, 0.3117], ["O", 0.8105, 0.8329, 0.6693], ["O", 0.8943, 0.7734, 0.7531], ["O", 0.6667, 0.9291, 0.846], ["Be", 0.7764, 0.5191, 0.6998], ["O", 0.7848, 0.925, 0.5077], ["O", 0.4357, 0.5714, 0.567], ["O", 0.2025, 0.2831, 0.4052], ["O", 0.3767, 0.033, 0.7202], ["Be", 0.5218, 0.8109, 0.8365], ["O", 0.5749, 0.5575, 0.301], ["Be", 0.2811, 0.0458, 0.3952], ["Be", 0.5781, 0.8687, 0.6347], ["O", 0.3158, 0.0436, 0.2667], ["O", 0.8076, 0.0752, 0.6868], ["O", 0.4166, 0.1312, 0.4162], ["Be", 0.4637, 0.0039, 0.6068], ["O", 0.187, 0.2668, 0.6141], ["O", 0.8447, 0.9896, 0.2737], ["Be", 0.1319, 0.5374, 0.4002], ["Be", 0.0827, 0.2145, 0.6574], ["Be", 0.9132, 0.8857, 0.7819], ["O", 0.3434, 0.2027, 0.5705], ["O", 0.0409, 0.945, 0.2788], ["Be", 0.7088, 0.8906, 0.7955], ["O", 0.8781, 0.6432, 0.67], ["O", 0.5618, 0.7482, 0.4242], ["Be", 0.2098, 0.5005, 0.3038], ["O", 0.1682, 0.1802, 0.5137], ["Be", 0.7241, 0.0359, 0.4028], ["O", 0.5512, 0.3657, 0.3632], ["Be", 0.2379, 0.9365, 0.867], ["O", 0.1758, 0.3671, 0.3144], ["O", 0.0497, 0.692, 0.3395], ["O", 0.7414, 0.1155, 0.5403], ["Be", 0.1127, 0.6504, 0.5638], ["O", 0.9447, 0.2945, 0.4937], ["O", 0.44, 0.7593, 0.6181], ["O", 0.5439, 0.5249, 0.8104], ["Be", 0.9529, 0.2996, 0.7807], ["Be", 0.6349, 0.3018, 0.4986], ["Be", 0.3789, 0.1117, 0.6714], ["Be", 0.3548, 0.1787, 0.2831], ["O", 0.2955, 0.5973, 0.2607], ["O", 0.1809, 0.0766, 0.4207], ["Be", 0.3575, 0.6491, 0.6552], ["O", 0.4808, 0.7181, 0.325], ["O", 0.0789, 0.706, 0.6226], ["Be", 0.1822, 0.0146, 0.2992], ["Be", 0.2525, 0.6174, 0.4875], ["O", 0.0108, 0.5111, 0.5439], ["O", 0.7282, 0.7862, 0.3391], ["Be", 0.4829, 0.5911, 0.3301], ["Be", 0.5168, 0.7527, 0.7316], ["O", 0.6097, 0.8682, 0.6971], ["Be", 0.5182, 0.7291, 0.5705], ["O", 0.6618, 0.8186, 0.5968], ["Be", 0.5578, 0.8453, 0.4679], ["Be", 0.2347, 0.9074, 0.5448], ["Be", 0.4053, 0.1029, 0.4776], ["Be", 0.8708, 0.6481, 0.7761], ["Be", 0.4521, 0.3822, 0.8029], ["O", 0.4814, 0.3677, 0.7441], ["O", 0.6516, 0.5969, 0.6169], ["Be", 0.3085, 0.2457, 0.6205], ["O", 0.7402, 0.3868, 0.6827], ["Be", 0.0869, 0.4405, 0.665], ["Be", 0.9939, 0.0428, 0.2842], ["Be", 0.6618, 0.0502, 0.6889], ["Be", 0.1223, 0.0452, 0.8158], ["Be", 0.3457, 0.3843, 0.409], ["Be", 0.1349, 0.5057, 0.793], ["O", 0.9972, 0.8939, 0.4947], ["Be", 0.2785, 0.7724, 0.808], ["Be", 0.7527, 0.9163, 0.3191], ["Be", 0.7137, 0.6681, 0.306], ["O", 0.9926, 0.922, 0.8328], ["Be", 0.9463, 0.8147, 0.3014], ["Be", 0.1429, 0.0544, 0.7003], ["O", 0.5844, 0.7593, 0.7857], ["H", 0.4903, 0.3347, 0.2314], ["H", 0.1254, 0.1492, 0.2212], ["H", 0.8344, 0.0576, 0.2608], ["H", 0.3454, 0.5815, 0.2359], ["H", 0.1049, 0.7572, 0.9015], ["H", 0.3667, 0.8936, 0.9137], ["H", 0.7034, 0.0081, 0.8639], ["H", 0.4546, 0.65, 0.9027]]}, "structure_after_r2scan": {"lattice_angstrom": [[12.271, 0.0, 0.0], [-6.135, 10.627, 0.0], [0.0, 0.0, 25.193]], "sites_fractional": [["Mo", 0.0995, 0.6391, 0.0717], ["Te", 0.764, 0.3089, 0.9971], ["Te", 0.7637, 0.3085, 0.1419], ["Mo", 0.2607, 0.9736, 0.0703], ["Te", 0.9315, 0.642, 0.0009], ["Te", 0.9297, 0.6417, 0.1409], ["Mo", 0.1004, 0.1422, 0.0705], ["Te", 0.7659, 0.8082, 0.997], ["Te", 0.7654, 0.8091, 0.1426], ["Mo", 0.2576, 0.4703, 0.0705], ["Te", 0.9299, 0.1413, 0.9999], ["Te", 0.9266, 0.1407, 0.1385], ["Mo", 0.4322, 0.8143, 0.0716], ["Te", 0.097, 0.4757, 0.9977], ["Te", 0.0951, 0.4723, 0.1434], ["Mo", 0.433, 0.3146, 0.0693], ["Te", 0.098, 0.9782, 0.9982], ["Te", 0.0983, 0.9758, 0.1425], ["Mo", 0.6051, 0.6419, 0.0699], ["Te", 0.2633, 0.3086, 0.9979], ["Te", 0.2667, 0.3101, 0.1415], ["Mo", 0.758, 0.9688, 0.0693], ["Te", 0.4308, 0.6419, 0.0031], ["Te", 0.4335, 0.6417, 0.1388], ["Mo", 0.6016, 0.142, 0.0694], ["Te", 0.2625, 0.8057, 0.0016], ["Te", 0.2636, 0.8096, 0.1435], ["Mo", 0.7603, 0.4713, 0.0698], ["Te", 0.4309, 0.1434, 0.9997], ["Te", 0.4326, 0.1438, 0.1393], ["Mo", 0.932, 0.8136, 0.0702], ["Te", 0.599, 0.4759, 0.9967], ["Te", 0.5994, 0.4758, 0.142], ["Mo", 0.9302, 0.313, 0.0694], ["Te", 0.596, 0.9739, 0.9976], ["Te", 0.599, 0.9771, 0.1428], ["O", 0.1713, 0.0223, 0.7588], ["O", 0.4654, 0.3129, 0.2673], ["O", 0.617, 0.377, 0.4533], ["O", 0.394, 0.3224, 0.4514], ["O", 0.4192, 0.3987, 0.6408], ["Be", 0.4621, 0.1873, 0.5715], ["Be", 0.7501, 0.2877, 0.7222], ["O", 0.4979, 0.7957, 0.5223], ["Be", 0.1714, 0.2786, 0.5527], ["Be", 0.7354, 0.0157, 0.5006], ["Be", 0.9827, 0.7467, 0.5187], ["Be", 0.7161, 0.7356, 0.6286], ["Be", 0.879, 0.4915, 0.5284], ["O", 0.1355, 0.8353, 0.4314], ["O", 0.1937, 0.5839, 0.3443], ["O", 0.9547, 0.8064, 0.3645], ["Be", 0.5123, 0.0979, 0.7501], ["O", 0.8951, 0.6148, 0.4913], ["O", 0.3813, 0.9605, 0.8922], ["O", 0.0792, 0.3773, 0.8216], ["O", 0.2441, 0.1709, 0.3163], ["Be", 0.4114, 0.1607, 0.8373], ["O", 0.3054, 0.8055, 0.3032], ["O", 0.2512, 0.5164, 0.6388], ["O", 0.6031, 0.0096, 0.6278], ["Be", 0.0156, 0.6272, 0.6746], ["O", 0.415, 0.2884, 0.8451], ["Be", 0.1398, 0.7343, 0.4643], ["O", 0.1309, 0.7632, 0.5242], ["O", 0.259, 0.6504, 0.5501], ["O", 0.9356, 0.9739, 0.5899], ["Be", 0.2342, 0.0983, 0.543], ["O", 0.1696, 0.4051, 0.5443], ["O", 0.8342, 0.9426, 0.7598], ["O", 0.8426, 0.6769, 0.2894], ["Be", 0.5356, 0.4264, 0.4886], ["O", 0.8183, 0.5034, 0.5884], ["Be", 0.7645, 0.9107, 0.7006], ["O", 0.2613, 0.8866, 0.8065], ["O", 0.52, 0.179, 0.5169], ["O", 0.1808, 0.6406, 0.8146], ["Be", 0.9341, 0.0822, 0.3881], ["Be", 0.1753, 0.6954, 0.3272], ["O", 0.2725, 0.0167, 0.4988], ["O", 0.6446, 0.1404, 0.7261], ["O", 0.1727, 0.6325, 0.4473], ["O", 0.5465, 0.5635, 0.474], ["Be", 0.0812, 0.8402, 0.618], ["Be", 0.1342, 0.9494, 0.4618], ["O", 0.0296, 0.0833, 0.6888], ["O", 0.645, 0.9831, 0.453], ["O", 0.3645, 0.9052, 0.5707], ["O", 0.7757, 0.3459, 0.5126], ["O", 0.2195, 0.9474, 0.347], ["Be", 0.904, 0.6509, 0.3449], ["O", 0.1204, 0.8413, 0.8963], ["O", 0.8889, 0.9555, 0.4127], ["O", 0.0357, 0.1243, 0.3428], ["Be", 0.6751, 0.4396, 0.3975], ["Be", 0.4433, 0.6047, 0.4248], ["Be", 0.8207, 0.2513, 0.5178], ["Be", 0.2343, 0.2103, 0.4582], ["Be", 0.4861, 0.2815, 0.4161], ["O", 0.9719, 0.681, 0.8291], ["Be", 0.0924, 0.8205, 0.3731], ["Be", 0.8449, 0.8233, 0.3877], ["O", 0.9405, 0.7639, 0.5774], ["O", 0.9864, 0.482, 0.6621], ["Be", 0.8019, 0.9149, 0.5673], ["Be", 0.0089, 0.9168, 0.5585], ["O", 0.0104, 0.6122, 0.7418], ["O", 0.7589, 0.5405, 0.7595], ["O", 0.6768, 0.9516, 0.3528], ["Be", 0.8346, 0.3977, 0.6352], ["Be", 0.908, 0.6434, 0.6093], ["Be", 0.2736, 0.2044, 0.8559], ["O", 0.8829, 0.3453, 0.7514], ["Be", 0.7101, 0.1293, 0.596], ["Be", 0.0167, 0.8121, 0.852], ["Be", 0.6285, 0.5085, 0.7696], ["Be", 0.9125, 0.7787, 0.6933], ["Be", 0.9252, 0.088, 0.7308], ["Be", 0.2675, 0.9767, 0.7592], ["O", 0.5014, 0.696, 0.8709], ["O", 0.7851, 0.7337, 0.4418], ["O", 0.0637, 0.3916, 0.4042], ["Be", 0.8329, 0.6323, 0.4426], ["O", 0.5694, 0.4315, 0.5504], ["Be", 0.3025, 0.9304, 0.3019], ["O", 0.8658, 0.1538, 0.4061], ["Be", 0.4237, 0.9657, 0.8312], ["O", 0.2656, 0.0725, 0.8571], ["Be", 0.0469, 0.4076, 0.5282], ["Be", 0.1494, 0.2333, 0.2986], ["O", 0.1545, 0.9585, 0.5783], ["Be", 0.4127, 0.3866, 0.7039], ["Be", 0.5133, 0.4939, 0.5952], ["O", 0.2908, 0.3947, 0.7137], ["O", 0.0447, 0.8941, 0.6684], ["O", 0.0262, 0.2923, 0.6615], ["Be", 0.9592, 0.9547, 0.6492], ["O", 0.279, 0.1414, 0.671], ["O", 0.1545, 0.1875, 0.8329], ["Be", 0.083, 0.25, 0.8132], ["O", 0.4716, 0.1237, 0.6236], ["Be", 0.0644, 0.6547, 0.7983], ["O", 0.8032, 0.5568, 0.3885], ["Be", 0.2761, 0.5102, 0.7209], ["O", 0.9679, 0.1821, 0.776], ["Be", 0.557, 0.6486, 0.8278], ["Be", 0.1633, 0.1491, 0.3732], ["Be", 0.6914, 0.5078, 0.5833], ["O", 0.0751, 0.1652, 0.2468], ["Be", 0.6472, 0.6886, 0.4504], ["Be", 0.2871, 0.399, 0.649], ["Be", 0.1388, 0.3436, 0.3741], ["Be", 0.4381, 0.562, 0.5073], ["Be", 0.369, 0.7203, 0.3013], ["O", 0.4129, 0.51, 0.3786], ["O", 0.1404, 0.4909, 0.7315], ["O", 0.4873, 0.1067, 0.8113], ["O", 0.8037, 0.2512, 0.6259], ["Be", 0.3839, 0.7892, 0.5613], ["Be", 0.9862, 0.475, 0.7261], ["Be", 0.9554, 0.2813, 0.4355], ["Be", 0.8785, 0.8979, 0.47], ["O", 0.4354, 0.8467, 0.8154], ["Be", 0.2633, 0.529, 0.5742], ["Be", 0.5949, 0.8055, 0.3645], ["Be", 0.8849, 0.2117, 0.658], ["O", 0.3954, 0.6504, 0.7159], ["O", 0.3448, 0.5692, 0.4689], ["Be", 0.5393, 0.4174, 0.3113], ["O", 0.8145, 0.8306, 0.6701], ["O", 0.9042, 0.7749, 0.7537], ["O", 0.6783, 0.9397, 0.8443], ["Be", 0.7827, 0.5178, 0.7018], ["O", 0.7886, 0.9242, 0.5079], ["O", 0.4409, 0.5706, 0.5675], ["O", 0.206, 0.2833, 0.4052], ["O", 0.3836, 0.028, 0.7205], ["Be", 0.535, 0.82, 0.8372], ["O", 0.5786, 0.5573, 0.3013], ["Be", 0.2845, 0.044, 0.3955], ["Be", 0.5842, 0.8693, 0.6356], ["O", 0.3169, 0.0429, 0.2659], ["O", 0.8147, 0.0763, 0.6866], ["O", 0.4205, 0.1303, 0.4163], ["Be", 0.4707, 0.0041, 0.6064], ["O", 0.1953, 0.2676, 0.6161], ["O", 0.8455, 0.9869, 0.2734], ["Be", 0.1339, 0.5369, 0.4006], ["Be", 0.0856, 0.2097, 0.6568], ["Be", 0.9221, 0.8865, 0.7826], ["O", 0.3498, 0.2047, 0.5711], ["O", 0.043, 0.9442, 0.2789], ["Be", 0.7199, 0.8951, 0.7956], ["O", 0.883, 0.641, 0.6709], ["O", 0.5652, 0.7474, 0.4246], ["Be", 0.2114, 0.5006, 0.3036], ["O", 0.1731, 0.1808, 0.5143], ["Be", 0.7266, 0.0364, 0.403], ["O", 0.555, 0.3648, 0.363], ["Be", 0.2483, 0.9392, 0.868], ["O", 0.1769, 0.3668, 0.3143], ["O", 0.0542, 0.6926, 0.3393], ["O", 0.7457, 0.1145, 0.5404], ["Be", 0.1181, 0.6508, 0.5642], ["O", 0.9513, 0.2932, 0.4953], ["O", 0.4464, 0.7603, 0.6187], ["O", 0.5686, 0.536, 0.8201], ["Be", 0.9606, 0.301, 0.7816], ["Be", 0.6404, 0.3009, 0.4982], ["Be", 0.3783, 0.1, 0.6702], ["Be", 0.3561, 0.1785, 0.2819], ["O", 0.2985, 0.5976, 0.261], ["O", 0.1845, 0.0762, 0.4204], ["Be", 0.3641, 0.6531, 0.6565], ["O", 0.4847, 0.7186, 0.3255], ["O", 0.087, 0.7074, 0.6232], ["Be", 0.1843, 0.0142, 0.2988], ["Be", 0.2568, 0.6164, 0.4882], ["O", 0.0163, 0.5106, 0.5447], ["O", 0.7322, 0.7853, 0.3393], ["Be", 0.4866, 0.591, 0.33], ["Be", 0.5246, 0.7568, 0.7339], ["O", 0.6171, 0.8707, 0.6985], ["Be", 0.5235, 0.7284, 0.5709], ["O", 0.6672, 0.8178, 0.5974], ["Be", 0.5617, 0.8445, 0.4684], ["Be", 0.2403, 0.9081, 0.545], ["Be", 0.4105, 0.1024, 0.4776], ["Be", 0.8917, 0.6527, 0.7759], ["Be", 0.4705, 0.3963, 0.8071], ["O", 0.5032, 0.3953, 0.7471], ["O", 0.6569, 0.5955, 0.6177], ["Be", 0.3101, 0.2358, 0.6235], ["O", 0.7461, 0.3862, 0.6841], ["Be", 0.0918, 0.4397, 0.6658], ["Be", 0.9946, 0.0408, 0.2835], ["Be", 0.6694, 0.0507, 0.6897], ["Be", 0.13, 0.0451, 0.8155], ["Be", 0.3495, 0.3842, 0.4091], ["Be", 0.1434, 0.5055, 0.7949], ["O", 0.001, 0.8929, 0.495], ["Be", 0.2907, 0.7747, 0.8079], ["Be", 0.754, 0.9143, 0.3186], ["Be", 0.7177, 0.6675, 0.306], ["O", 0.0005, 0.9236, 0.8341], ["Be", 0.9501, 0.8141, 0.3017], ["Be", 0.1464, 0.0451, 0.6992], ["O", 0.596, 0.7613, 0.7871], ["H", 0.4868, 0.3381, 0.2308], ["H", 0.1196, 0.1518, 0.2186], ["H", 0.8365, 0.0551, 0.2595], ["H", 0.3473, 0.5823, 0.2353], ["H", 0.1148, 0.7614, 0.9033], ["H", 0.3762, 0.8921, 0.9128], ["H", 0.7105, 0.024, 0.8567], ["H", 0.4682, 0.6659, 0.9059]]}, "definitions": "The barrier for holes is the channel's valence edge less the insulator's, and that for electrons is the insulator's conduction edge less the channel's. By our own rule, the glass's valence edge passes over one filled level for every 20 anions, which in oxides usually puts it 0.2 to 0.7 eV under the highest, and with nitrogen can put it further. Its conduction edge passes over up to as many empty levels that are spread over fewer than ten atoms.", "run_times": ["r²SCAN and HSE06 on the channel in our DFT code, 2 runs (3 to 12 atoms): 17 to 235 s each on 16 vCPUs (AMD EPYC, Intel Xeon).", "melt, quench and vibrations of the glass with PET-MAD, 6 runs (152 atoms): 3,662 to 5,825 s each on 4 vCPUs (AMD EPYC).", "r²SCAN relaxation of the glass in our DFT code, 6 runs (152 atoms): 61 to 230 s each on 16 vCPUs (AMD EPYC, Intel Xeon).", "levels of the glass in our DFT code, once with HSE06 and twice with dielectric-dependent PBE0, 6 runs (152 atoms): 126 to 235 s each on 16 vCPUs (AMD EPYC, Intel Xeon).", "melt and quench of the film with PET-MAD, 16 runs (220 atoms): 1,526 to 5,645 s each on 4 vCPUs (AMD EPYC, Intel Xeon).", "relaxation of the sheet on the film with PET-MAD and D3, 16 runs (256 atoms): 835 to 1,435 s each on 4 vCPUs (AMD EPYC).", "r²SCAN+rVV10 relaxation of the stack in our DFT code, 16 runs (256 atoms): 81 to 168 s each on 16 vCPUs (AMD EPYC)."]}